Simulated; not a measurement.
{"step": "Ir(EtCp)(chd)* + O* → Ir(EtCp)* + cyclo[CH(O)CHCH2CH2CHCH]*", "abbreviations": {"EtCp": "ethylcyclopentadienyl, C7H9", "chd": "1,3-cyclohexadiene, C6H8"}, "face": "Ir(100)", "about": "Part of a network of reactions for the thermal atomic layer deposition of Ir on itself. The slab was cut from the crystal at rev-vdW-DF2's lattice (a = 3.859 Å), and is 7.7 Å thick, with its lowest 60% of atoms held. In rev-vdW-DF2 its surface energy is 22% above that of the lowest face that was tried, (111). In rev-vdW-DF2's tests of this slab with Cl, CO and an adatom, a finer k-mesh than the energies' moved an energy of adsorption by up to 0.009 eV (0.5%), a wider cell (where the site was the same) by 0.02 eV (0.9%), and more held layers by 0.06 eV (3.3%), where the percentages are of those energies' mean size. This face is as it was cut. A real clean Ir(100) takes on a denser, nearly hexagonal top layer, which many adsorbates undo, and which wasn't calculated.", "method": "Plane-wave PAW DFT in our DFT code. rev-vdW-DF2 made the structures and vibrations, from starts that learned potentials proposed, and r²SCAN+rVV10, optB88-vdW and RPBE are single points on those structures. optB88-vdW is close kin to rev-vdW-DF2, so their agreement shows little, and RPBE has no dispersion, so it binds large fragments too weakly. A star marks what is adsorbed. Each fragment is alone in its cell on a clean face, where a film that grows is crowded and rough. Energies are electronic, with no zero-point energy unless they say so. The slab is Ir125, with its lowest 75 atoms held, in a cell of 1.86 nm² by 27.5 Å, with a dipole correction. Its k-mesh is 2×2 shifted for structures and 3×3 shifted for energies, which are extrapolated from a Gaussian smearing of 0.2 eV. Each energy had a search for lower electronic states. rev-vdW-DF2's also tested for a magnet, and the other methods have spin only where it found one. Wavenumbers are with the slab held still, so by the reduced mass the stretch of a bond to one of its atoms is too low, by up to about half where that atom is much the lighter. Reactants and products are each at their lowest found, and apart, from runs that aren't among those timed here. For a metal complex that any cycle doses, a whole silane, H2, O2, O3 and N2O, that is only among the forms in which it lands from the gas. Atoms count as bonded within 1.22 times the sum of their covalent radii plus 0.1 Å, and hollows of different stacking aren't told apart.", "search": "The learned potential PET-MAD began 64 scans, and refined the lowest. Another learned potential climbed from 32 copies of the lowest tops. DFT tried 2 of the lowest paths, and a lower one may exist. Moves between sites and conformers are taken to be faster than the step. One calculator jumped between all these structures, which is the likely cause of any warning on its trajectory's energy.", "known_errors": ["Against 15 barriers of small molecules on Ru, Rh, Ir and NiAl, derived from measurements (three are those of functionals that match molecular beams, one of them RPBE), the mean absolute error was 0.41 eV (46% of the mean size) in rev-vdW-DF2, 0.50 (55%) in r²SCAN+rVV10, 0.35 (39%) in optB88-vdW and 0.16 (18%) in RPBE. On average rev-vdW-DF2 put the 7 from the gas 0.56 eV (77%) too low, the 5 splittings on the surface 0.29 eV (31%) too low and the 3 recombinations 0.28 eV (22%) too high. In rev-vdW-DF2, 29 differences between them of over 0.2 eV (0.87 on average) were 58% off, and 86% had the right sign. So rev-vdW-DF2 missed our pass mark (0.2 eV and 25%, with differences under 50% off and 85% right in sign). RPBE met it. Trends between faces are barely tested. No measured case had a halogen, a precursor or a large ligand, or was on Mo or a silicide.", "In all 26 whole reactions that were checked against tabulated enthalpies (of metal halides, carbonyls and RuO₄), all four methods put the way from the gaseous precursor to the film too far uphill, by a mean 1.6 to 1.9 eV a molecule (47% to 57% of the mean size). Their spread doesn't show this error, and how it's shared among the steps is unknown.", "A random 162 steps were searched again on PET-MAD alone, about three times as hard and from another seed. In rev-vdW-DF2 its top was over 0.1 eV lower (about 14% of a typical barrier) in 24, and that much higher in 11. Only 10 of the lower ones were converged saddles that lead to the products, and those were at most 0.5 eV lower.", "As a test of the program alone, VASP made r²SCAN+rVV10 single points on the same structures for 1099 steps of smaller fragments without spin. Its barriers differed from our DFT code's by a mean 0.004 eV (0.6% of their mean size), and by at most 0.03."], "outcome": "On the lowest proposed path DFT couldn't converge this step's saddle, so the barrier is only an estimate, which may be too high or too low. The top is no stationary point: DFT relaxed it with its reacting coordinates held where PET-MAD's path was highest, and with springs on any other bond within the adsorbate that was about to part. Its distances from the slab were held too, as a first relaxation slid away from that point or was otherwise unsound. ", "reaction_energy_eV": {"rev-vdW-DF2": -3.79, "r²SCAN+rVV10": -4.21, "optB88-vdW": -3.7, "RPBE": -2.95, "range": "1.26 eV, 34% of their mean size (0.51 eV without RPBE)", "signs": "agree"}, "in_rev-vdW-DF2": {"apart": {"Ir(EtCp)(chd)*": "C to 1 Ir (×2)", "O*": "O to 2 Ir", "Ir(EtCp)*": "Ir to 4 Ir", "cyclo[CH(O)CHCH2CH2CHCH]*": "O to 2 Ir; C to 1 Ir (×3)"}, "at_the_top": {"bonds_to_the_slab_Å": {"C18–Ir(s)": [2.31, 2.33], "C20–Ir(s)": [2.27], "C22–Ir(s)": [2.13], "C30–Ir(s)": [2.48], "O32–Ir(s)": [1.9, 2.01]}, "own_bonds_Å": {"C2–C6": 1.53, "Ir1–C9": 2.18, "C6–C9": 1.5, "Ir1–C10": 2.13, "C9–C10": 1.46, "Ir1–C12": 2.16, "C10–C12": 1.44, "Ir1–C14": 2.17, "C12–C14": 1.43, "Ir1–C16": 2.21, "C9–C16": 1.43, "C14–C16": 1.45, "Ir1–C18": 2.11, "Ir1–H19": 1.94, "C18–H19": 1.2, "Ir1–C20": 2.25, "C18–C20": 1.49, "C20–C22": 1.48, "C22–C24": 1.52, "C24–C27": 1.53, "Ir1–C30": 2.15, "C18–C30": 1.54, "C27–C30": 1.51}, "bader_charge_e": -0.56, "bader_charges_e": {"Ir1": 0.55, "C2": 0.02, "C6": 0.07, "C9": -0.05, "C10": -0.1, "C12": -0.09, "C14": -0.09, "C16": -0.1, "C18": -0.27, "C20": -0.26, "C22": -0.08, "C24": 0.04, "C27": 0.04, "C30": -0.19, "O32": -0.8}, "work_function_eV": {"clean": 5.81, "with_it": 4.14}, "d_band_centre_of_the_bonded_atoms_when_clean_eV": -2.03, "largest_move_of_a_slab_atom_Å": 0.2, "wavenumbers_cm-1": "64i 5i 22 34 61 75 88 99 127 136 167 188 219 238 252 284 296 336 360 377 391 395 416 438 462 509 551 555 565 599 617 627 725 755 767 787 805 812 824 850 854 866 878 878 887 893 924 964 965 984 998 1024 1036 1039 1043 1056 1075 1116 1139 1186 1188 1198 1211 1245 1271 1289 1295 1307 1328 1335 1353 1367 1376 1379 1399 1418 1438 1451 1456 2143 2492 2593 2795 2906 2908 2939 2945 2958 3013 3018 3027 3053 3132 3143 3148 3157"}}, "notes": ["Ir(EtCp)(chd)* is taken as it lands from the gas, with no full bond from its Ir to the slab. A form with one may be much lower, and may be the one in which it lands on another face.", "Whatever has over nine atoms other than H is in a wider cell than the rest. Each energy is taken against its own cell's clean slab."], "run_times": ["a search for a fragment's poses with the learned potential PET-MAD (156 atoms): 2,145 s on 16 vCPUs (AMD EPYC).", "a search for a step's saddles with the learned potential PET-MAD (157 atoms): 8,039 s on 16 vCPUs (AMD EPYC).", "rev-vdW-DF2 search for a saddle and its ends in our DFT code, with the learned potential PET-MAD choosing the steps (157 atoms): 29,584 s on 16 vCPUs (Intel Xeon).", "rev-vdW-DF2 relaxation of a slab in our DFT code (125 atoms): 186 s on 16 vCPUs (Intel Xeon).", "a run of our DFT code that needed more memory, 2 runs (125 to 157 atoms): 326 to 365 s each on 16 vCPUs (Intel Xeon).", "rev-vdW-DF2 single point on a slab in our DFT code, with a search for lower electronic states, 2 runs (125 to 157 atoms): 647 to 1,316 s each on 32 vCPUs (Intel Xeon).", "r²SCAN+rVV10 single point on a slab in our DFT code, with a search for lower electronic states, 2 runs (125 to 157 atoms): 507 to 524 s each on 16 vCPUs (AMD EPYC).", "optB88-vdW single point on a slab in our DFT code, with a search for lower electronic states, 2 runs (125 to 157 atoms): 178 to 432 s each on 16 vCPUs (AMD EPYC, Intel Xeon).", "RPBE single point on a slab in our DFT code, with a search for lower electronic states, 2 runs (125 to 157 atoms): 160 to 165 s each on 16 vCPUs (AMD EPYC).", "rev-vdW-DF2 single point on a slab in our DFT code, with a search for lower electronic states (125 atoms): 92 s on 16 vCPUs (AMD EPYC).", "searches for saddles and their ends with a learned potential, and not DFT (157 atoms): 42 s on one shared H100.", "rev-vdW-DF2 relaxation of a held top in our DFT code, with the learned potential PET-MAD choosing the steps (157 atoms): 485 s on 16 vCPUs (AMD EPYC).", "rev-vdW-DF2 force constants of an adsorbate by finite differences in our DFT code, 6 runs (157 atoms): 1,927 to 4,942 s each on 16 vCPUs (AMD EPYC, Intel Xeon)."]}